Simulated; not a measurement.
{"formula": "Pd3IrTe8", "space_group": "C2/m", "property": "relaxed structure and formation energy", "method": {"name": "r²SCAN+rVV10", "program": "dft", "known_error": "On layered crystals in our tests, it missed measured formation enthalpies by 0.08 eV per atom and volumes by 1.9% on average. Its competing phases and elements may have used any of our builds. Put on one zero, their energies agreed within 0.13 meV per atom in nine of ten, but about one magnetic run in fifty ended in another state."}, "notes": ["A learned potential took the relaxation's first steps, and DFT finished it. No distortion of lower symmetry was looked for, except any that an order of spins or orbitals brings, so the crystal may be unstable against one.", "The values with spin–orbit coupling rest on a further run, with no atom moved. All the others leave it out.", "The hull is built from a list of measured and predicted phases of these elements, in the same method. Most of those were relaxed by a learned potential and then loosely by DFT, which in a few left the potential's cell as it was.", "In our tests the cohesive energies of 22 transition metals missed by 0.4 eV per atom on average, and a compound carries its elements' errors in proportion.", "The states at the Fermi level are averaged over about 0.1 eV.", "A label such as Pd1 counts that element's sites, in the structure's order.", "The formation energy is relative to fcc Pd (ferromagnetic in r²SCAN+rVV10, unlike the real metal; the moments lower that metal by about 10 meV per Pd atom), fcc Ir and trigonal Te.", "Our list of phases has no other structure of this formula, so none was compared."], "structure": {"cell": {"a": 10.455, "b": 8.065, "c": 8.69, "beta": 126.52}, "sites": [["Pd", "2a", 0, 0, 0], ["Pd", "4f", 0.25, 0.25, 0.5], ["Ir", "2b", 0, 0.5, 0], ["Te", "4i", 0.0376, 0, 0.3343], ["Te", "4i", 0.4611, 0, 0.6698], ["Te", "8j", 0.211, 0.2553, 0.1584]], "relaxed_in": "r²SCAN+rVV10", "before_relaxation": {"source": "a calculated one from the Alexandria database", "space_group": "C2/m", "cell": {"a": 10.507, "b": 8.168, "c": 8.782, "beta": 126.36}, "sites": [["Pd", "2a", 0, 0, 0], ["Pd", "4f", 0.25, 0.25, 0.5], ["Ir", "2b", 0, 0.5, 0], ["Te", "4i", 0.0387, 0, 0.334], ["Te", "4i", 0.4603, 0, 0.6705], ["Te", "8j", 0.2102, 0.2558, 0.1573]]}}, "values": {"formation_energy_eV_per_atom": -0.349, "energy_above_hull_meV_per_atom": 2, "cohesive_energy_eV_per_atom": 3.76, "band_gap_eV": 0.0, "states_at_fermi_level_per_eV_per_atom": 0.31, "unenhanced_sommerfeld_coefficient_mJ_per_K2_per_mol_of_atoms": 0.73, "density_g_per_cm3": 8.64, "volume_Å3_per_atom": 24.53, "magnetic_order": "none", "formation_energy_with_spin_orbit_eV_per_atom": -0.342, "band_gap_with_spin_orbit_eV": 0.0, "states_at_fermi_level_with_spin_orbit_per_eV_per_atom": 0.33, "dimensions_of_bonding": 2, "is_polar": false, "nearest_neighbours_Å": {"Ir–Te": 2.65, "Pd–Te": 2.69}, "neighbours": {"Pd1": "6 Te (2 at 2.69 and 4 at 2.72 Å) [PdTe₆ octahedron, angles 81 to 99°]", "Pd2": "6 Te (2 at 2.69, 2 at 2.70 and 2 at 2.75 Å) [PdTe₆ octahedron, angles 81 to 99°]", "Ir": "6 Te at 2.65 Å [IrTe₆ octahedron, angles 84 to 96°]", "Te1": "3 Pd (1 at 2.69 and 2 at 2.70 Å)", "Te2": "1 Ir at 2.65 Å and 2 Pd at 2.69 Å", "Te3": "1 Ir at 2.65 Å and 2 Pd at 2.72 and 2.75 Å"}, "lowest_mixture_of_other_formulas": [{"formula": "Pd2IrTe6", "space_group": "P-31m", "share_of_atoms": 0.75, "formation_energy_eV_per_atom": -0.351, "structure_is_by_analogy": true}, {"formula": "PdTe2", "space_group": "P-3m1", "share_of_atoms": 0.25, "formation_energy_eV_per_atom": -0.349, "structure_is_from": "the Materials Project"}], "energy_above_that_mixture_meV_per_atom": 2}, "notes_on_the_results": {"notes": ["Through its 6 Te, each Pd shares edges with 4 Pd and 2 Ir. Through its 6 Te, Ir shares edges with 6 Pd.", "The strongest bonds, judged by their lengths, form layers, and the shortest contact between those is Te–Te at 3.31 Å.", "The relaxed crystal is itself among the listed phases, one from Alexandria.", "No lower state came from starting with parallel or opposed spins."]}, "run_times": {"relaxation_and_ground_state": ["The learned potential PET-MAD, first guess at the structure, which DFT may not use (12 atoms): 8 s on 4 vCPUs (Intel Xeon).", "r²SCAN+rVV10 single point (12 atoms, 36 k-points, spin-polarised): 21 s on 4 vCPUs (AMD EPYC).", "r²SCAN+rVV10 single point, 9 runs (light settings): from 9 s (12 atoms, 128 k-points) to 48 s (24 atoms, 64 k-points, spin-polarised) on 16 vCPUs, summing to 3.1 min.", "r²SCAN+rVV10 relaxation, 2 runs (12 atoms): 28 s (144 k-points, 8 steps) and 36 s (288 k-points, 6 steps) on 16 vCPUs (AMD EPYC).", "r²SCAN+rVV10 single point with band energies (12 atoms, 160 k-points, bands at 221 k-points): 37 s on 16 vCPUs (AMD EPYC).", "r²SCAN+rVV10 single point with density of states (12 atoms, 75 k-points, 600-point k-mesh for the density of states): 20 s on 16 vCPUs (AMD EPYC).", "r²SCAN+rVV10+SOC single point with density of states (12 atoms, 75 k-points, 600-point k-mesh for the density of states): 82 s on 16 vCPUs (Intel Xeon).", "Together these used 1.8 vCPU-hours."]}}